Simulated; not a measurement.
{"formula": "LaCu4In", "space_group": "F-43m", "property": "relaxed structure and formation energy", "method": {"name": "r²SCAN", "program": "dft", "known_error": "On alloys and other crystals with few anions or none in our tests, it missed measured formation enthalpies by 0.05 eV per atom and volumes by 1.5% on average. Its competing phases and elements may have used any of our builds. Put on one zero, their energies agreed within 0.13 meV per atom in nine of ten, but about one magnetic run in fifty ended in another state."}, "notes": ["A learned potential took the relaxation's first steps, and DFT finished it. No distortion of lower symmetry was looked for, except any that an order of spins or orbitals brings, so the crystal may be unstable against one.", "The hull is built from a list of measured and predicted phases of these elements, in the same method. Most of those were relaxed by a learned potential and then loosely by DFT, which in a few left the potential's cell as it was.", "In our tests the cohesive energies of 22 transition metals missed by 0.4 eV per atom on average, and a compound carries its elements' errors in proportion.", "The formation energy is relative to double hcp La, fcc Cu and tetragonal In.", "In an intermetallic compound, boride, carbide or silicide of a transition metal, the gap in r²SCAN can be too wide as well as too narrow."], "caution": "Some of these results are doubtful; see the notes after them.", "values": {"formation_energy_eV_per_atom": -0.224, "energy_above_hull_meV_per_atom": 38, "cohesive_energy_eV_per_atom": 3.88, "band_gap_eV": 0.13, "gap_is_direct": false, "least_direct_gap_eV": 0.63, "density_g_per_cm3": 8.45, "volume_Å3_per_atom": 16.63, "magnetic_order": "none", "dimensions_of_bonding": 3, "is_polar": false, "nearest_neighbours_Å": {"Cu–Cu": 2.57, "Cu–In": 3.05, "La–Cu": 3.06}, "neighbours": {"La": "12 Cu at 3.06 Å and 4 In at 3.19 Å", "Cu": "6 Cu (3 at 2.57 and 3 at 2.64 Å), 3 In at 3.05 Å and 3 La at 3.06 Å [icosahedron]", "In": "12 Cu at 3.05 Å and 4 La at 3.19 Å"}, "lowest_mixture_of_other_formulas": [{"formula": "LaCu5In", "space_group": "Pnnm", "share_of_atoms": 0.933, "formation_energy_eV_per_atom": -0.233, "structure_is_from": "the Materials Project"}, {"formula": "LaIn", "space_group": "I4/mmm", "share_of_atoms": 0.067, "formation_energy_eV_per_atom": -0.66, "structure_is_from": "our own calculations"}], "energy_above_that_mixture_meV_per_atom": 38}, "structure": {"cell": {"a": 7.363}, "sites": [["La", "4a", 0, 0, 0], ["Cu", "16e", 0.6234, 0.6234, 0.6234], ["In", "4c", 0.25, 0.25, 0.25]], "relaxed_in": "r²SCAN", "before_relaxation": {"source": "a calculated one from the Open Quantum Materials Database", "space_group": "F-43m", "cell": {"a": 7.412}, "sites": [["La", "4a", 0, 0, 0], ["Cu", "16e", 0.6237, 0.6237, 0.6237], ["In", "4c", 0.25, 0.25, 0.25]]}}, "notes_on_the_results": {"notes": ["With a gap as narrow as this crystal's, r²SCAN can put the wrong valley lowest, as it does in Ge.", "Learned potentials relaxed some other structures of this formula and put them higher, and DFT didn't calculate them, so one may still be lower. The nearest is in space group Cmmm, and is estimated to lie about 5 meV per atom higher.", "The relaxed crystal is itself among the listed phases, one built by analogy with a form of NdCu₄In.", "No moments survive from a start with parallel spins.", "The band gap is indirect, from W to Γ. The least direct gap lies at a point near k = (0.4, 0.4, 0). Here k is in the reciprocal axes of the conventional cell."]}, "run_times": {"relaxation_and_ground_state": ["The learned potential PET-MAD, first guess at the structure, which DFT may not use (6 atoms): 14 s on 4 vCPUs (AMD EPYC).", "r²SCAN single point, 5 runs (6 atoms): from 6 s (7×7×7 k-mesh) to 7 s (5×5×5 k-mesh, spin-polarised, light settings) on 4 vCPUs (AMD EPYC), summing to 33 s.", "r²SCAN relaxation (6 atoms, 6×6×6 k-mesh, 4 steps): 8 s on 4 vCPUs (AMD EPYC).", "r²SCAN single point with band energies, 2 runs (6 atoms, 6×6×6 k-mesh): 8 s (bands at 26 k-points) and 10 s (bands at 52 k-points) on 4 vCPUs (AMD EPYC).", "Together these used 4.9 vCPU-minutes."]}}